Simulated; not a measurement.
{"formula": "Sr3Ga2Ge2", "space_group": "Immm", "property": "relaxed structure and formation energy", "method": {"name": "r²SCAN", "program": "dft", "known_error": "On alloys and other crystals with few anions or none in our tests, it missed measured formation enthalpies by 0.05 eV per atom and volumes by 1.5% on average. Its competing phases and elements may have used one too. Put on one zero, their energies agreed within 0.13 meV per atom in nine of ten, but about one magnetic run in fifty ended in another state."}, "notes": ["A learned potential took the relaxation's first steps, and DFT finished it. No distortion of lower symmetry was looked for, except any that an order of spins or orbitals brings, so the crystal may be unstable against one.", "The hull is built from a list of measured and predicted phases of these elements, in the same method. Most of those were relaxed by a learned potential and then loosely by DFT, which in a few left the potential's cell as it was.", "The states at the Fermi level are averaged over about 0.1 eV.", "A label such as Sr1 counts that element's sites, in the structure's order.", "Our list of phases has no other structure of this formula, so none was compared."], "values": {"formation_energy_eV_per_atom": -0.697, "energy_above_hull_meV_per_atom": 0, "cohesive_energy_eV_per_atom": 3.39, "band_gap_eV": 0.0, "states_at_fermi_level_per_eV_per_atom": 0.26, "unenhanced_sommerfeld_coefficient_mJ_per_K2_per_mol_of_atoms": 0.61, "density_g_per_cm3": 4.73, "volume_Å3_per_atom": 27.45, "magnetic_order": "none", "dimensions_of_bonding": 3, "is_polar": false, "nearest_neighbours_Å": {"Ga–Ga": 2.44, "Ga–Ge": 2.55, "Sr–Ga": 3.29}, "neighbours": {"Sr1": "8 Ga at 3.42 Å, 4 Ge at 3.58 Å and 4 Sr at 4.06 Å", "Sr2": "2 Ga at 3.29 Å, 5 Ge (4 at 3.30 and 1 at 3.38 Å) and 8 Sr (2 at 4.06, 4 at 4.10 and 2 at 4.21 Å)", "Ga": "1 Ga at 2.44 Å, 2 Ge at 2.55 Å and 6 Sr (2 at 3.29 and 4 at 3.42 Å)", "Ge": "2 Ga at 2.55 Å (112° apart) and 7 Sr (4 at 3.30, 1 at 3.38 and 2 at 3.58 Å)"}, "lowest_mixture_of_other_formulas": [{"formula": "Sr4GaGe3", "space_group": "Pmm2", "share_of_atoms": 0.571, "formation_energy_eV_per_atom": -0.688, "structure_is_by_analogy": true}, {"formula": "Sr2Ga3Ge", "space_group": "Fmmm", "share_of_atoms": 0.429, "formation_energy_eV_per_atom": -0.647, "structure_is_from": "OQMD"}], "energy_above_that_mixture_meV_per_atom": -26}, "structure": {"cell": {"a": 4.211, "b": 4.803, "c": 19.002}, "sites": [["Sr", "2a", 0, 0, 0], ["Sr", "4j", 0.5, 0, 0.1825], ["Ga", "4i", 0, 0, 0.4359], ["Ge", "4j", 0.5, 0, 0.3605]], "relaxed_in": "r²SCAN", "before_relaxation": {"source": "a calculated one, made by putting other elements into a structure from the Materials Project or the Crystallography Open Database and relaxing it with the learned potential PET-OMat", "space_group": "Immm", "cell": {"a": 4.243, "b": 4.847, "c": 19.148}, "sites": [["Sr", "2a", 0, 0, 0], ["Sr", "4j", 0.5, 0, 0.1831], ["Ga", "4i", 0, 0, 0.4359], ["Ge", "4j", 0.5, 0, 0.3592]]}}, "notes_on_the_results": {"notes": ["The formation energy is relative to fcc Sr (ferromagnetic in r²SCAN, unlike the real metal; the moments lower it by about 8 meV per atom), α-Ga and diamond Ge.", "The relaxed crystal is itself among the listed phases, one built by analogy with a form of Sr₃Al₂Ge₂.", "No moments survive from a start with parallel spins.", "Its electrons could fill whole bands, but these overlap the next by at least 1.50 eV."]}, "run_times": {"relaxation_and_ground_state": ["The learned potential PET-MAD, first guess at the structure, which DFT may not use (7 atoms): 10 s on 4 vCPUs (Intel Xeon).", "r²SCAN single point, 4 runs (7 atoms): from 11 s (48 k-points, spin-polarised) to 20 s (480 k-points) on 4 vCPUs (AMD EPYC), summing to 58 s.", "r²SCAN relaxation (7 atoms, 200 k-points, 5 steps): 13 s on 16 vCPUs (AMD EPYC).", "r²SCAN single point with band energies (7 atoms, 240 k-points, bands at 239 k-points): 17 s on 16 vCPUs (AMD EPYC).", "Together these used 13 vCPU-minutes."]}}